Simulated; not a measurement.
{"formula": "Y2MgRh4P3", "space_group": "P-4m2", "property": "orbital make-up of the electronic states", "method": {"name": "r²SCAN, with Löwdin's projections of the states", "program": "our DFT code", "known_error": "In our tests on 61 crystals, our DFT code and VASP agreed within 0.05 eV on a centre and 1 point on a share nine times in ten, but another choice of orbitals often changes a share by 10 to 60% of itself, and typically moves a centre by 0.1 eV, or by 0.3 for an early metal's d and 0.7 for a metal's p."}, "notes": ["Our DFT code projects the states on free atoms' orbitals, made orthogonal by Löwdin's method, and our own script averages over energy, so counts and shares are approximate.", "A shell's centre is the mean energy of the middle 80% of its filled states, over all its element's atoms, and its marks are the means around their 10% and 90% points. Its count includes its share of the bonds, so a formally empty shell has one too.", "Energies are from the Fermi level, and states are counted down to −12 eV, or −17 for Y 4d and P 3p. A shell may have gaps between its marks, so its centre is a mean and needn't be a level. Weight in a distant band can pull a mark far out, and the centre too.", "Densities of states are of both spins, and are converged to about 5%, except beside narrow peaks and in dips. Those at the Fermi level are averaged over about 0.1 eV, so beside a steep edge they take in its tail.", "The rest of the states lies in shells that aren't named, such as most elements' outer s, or in no orbital, as between the atoms. Most metals' empty p shells aren't projected on, so their neighbours' counts and shares take in part of that weight.", "The d shell of Y is wide enough to take in part of the neighbours' states, so its weight in the filled states and at the Fermi level can be too high."], "structure": {"cell": {"a": 3.922, "c": 10.641}, "sites": [["Y", "2g", 0, 0.5, 0.2612], ["Mg", "1a", 0, 0, 0], ["Rh", "1c", 0.5, 0.5, 0.5], ["Rh", "1d", 0, 0, 0.5], ["Rh", "2g", 0, 0.5, 0.8429], ["P", "1b", 0.5, 0.5, 0], ["P", "2g", 0, 0.5, 0.6305]], "relaxed_in": "r²SCAN", "starting_structure": "a calculated one from the Alexandria database"}, "values": {"filled_shells": {"Y 4d": {"electrons_per_atom": 2.1, "centre_eV": -3.01, "lower_mark_eV": null, "upper_mark_eV": -0.5}, "Rh 4d": {"electrons_per_atom": 8.3, "centre_eV": -3.15, "lower_mark_eV": -5.7, "upper_mark_eV": -1.4}, "P 3p": {"electrons_per_atom": 3.7, "centre_eV": -4.7, "lower_mark_eV": -6.6, "upper_mark_eV": -1.1}}, "states_at_the_fermi_level_per_eV_per_atom": 0.36, "mean_states_per_eV_per_atom_in_ranges_from_the_fermi_level": {"−1.5 to 0 eV": 0.48, "−0.3 to 0 eV": 0.35, "0 to 0.3 eV": 0.43, "0 to 1.5 eV": 0.43}, "shares_at_the_fermi_level_percent": {"Rh 4d": 35, "Y 4d": 28, "P 3p": 20, "the rest": 17}, "states_at_the_fermi_level_per_eV_per_atom_of_its_element": {"Y 4d": 0.5, "Rh 4d": 0.31, "P 3p": 0.25}}, "ground_state": {"method": "r²SCAN", "program": "our DFT code", "energy_above_hull_meV_per_atom": 56, "magnetic_order": "none"}, "notes_on_the_results": {"notes": ["Part of Y 4d lies far down, among the s bands, which pull its lower mark down to −8.2 eV, so that isn't given as a value.", "Within 1.5 eV of the Fermi level the density of states, per eV and atom and averaged over about 0.1 eV, is highest (0.78) at −0.80 eV. Within 1.5 eV of the Fermi level it is lowest (0.29) at +1.00 eV."]}, "run_times": {"this_property": ["Our DFT code, r²SCAN single point with density of states (10 atoms, 324 k-points, 2,023-point k-mesh for the density of states): 27 s on 16 vCPUs (AMD EPYC)."]}}